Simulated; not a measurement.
{"formula": "AgNiInF6", "space_group": "P-31c", "property": "band gap and magnetic moments under pressure", "method": {"name": "r²SCAN+U (U = 2.4 eV on Ni), from cells of slightly less and more volume with the shape and atoms relaxed, at 0 K", "program": "dft", "known_error": "In our tests of r²SCAN on nine mostly stiff crystals without moments, the gap's dE/d ln V was on average 1.0 eV from the measured one and its dE/dP 7 meV per GPa, though a soft crystal's error per GPa can be many times that, and those tests say nothing of a magnet's slopes."}, "notes": ["The remaining notes are on the crystal's structure and ground state.", "In our tests on five chlorides and bromides, the gap in r²SCAN with a U was up to 1.5 eV too narrow. We have tested no fluoride, whose gap may be several eV too narrow.", "r²SCAN+U can choose the wrong magnetic order, or give one to a crystal that really has none."], "caution": "The crystal's structure or ground state is in some doubt; see the notes after the results.", "values": {"gap_slope_with_pressure_meV_per_GPa": -96.1, "gap_slope_with_log_volume_eV": 4.08, "least_direct_gap_slope_with_log_volume_eV": 4.05, "log_moment_slope_with_log_volume": 0.01, "hydrostatic_bulk_modulus_GPa": 42.5}, "structure": {"cell": {"a": 5.473, "c": 10.052}, "sites": [["Ag", "2b", 0, 0, 0], ["Ni", "2c", "1/3", "2/3", 0.25], ["In", "2d", "2/3", "1/3", 0.25], ["F", "12i", 0.0103, 0.3723, 0.1417]], "relaxed_in": "r²SCAN+U (U = 2.4 eV on Ni)", "starting_structure": "a calculated one from the Alexandria database"}, "ground_state": {"method": "r²SCAN+U", "program": "dft", "energy_above_hull_meV_per_atom": 39, "band_gap_eV": 2.21, "magnetic_order": "antiferromagnetic", "kind_of_order_is_decided_in_this_method": false}, "notes_on_the_results": {"notes": ["With 2% less and more volume (steps of 0.02 in ln V), and the shape and atoms relaxed, in the same magnetic order, the pressure changes by +0.89 and −0.81 GPa, which is a bulk modulus of 42.5 GPa. Each 1% of volume changes a by 0.03% and c by 0.95%.", "The r²SCAN+U gap changes by −79 meV when squeezed and by +84 meV when stretched, so dE/d ln V is 4.08 eV and dE/dP is −96.1 meV per GPa.", "The least direct gap changes by −78 meV when squeezed and by +84 meV when stretched, so its dE/d ln V is 4.05 eV and its dE/dP is −95.3 meV per GPa.", "The integral of the spin density's size, which is 0.23 μB per atom, changes by −0.01% when squeezed and by +0.01% when stretched, so d ln m/d ln V is 0.01.", "The remaining notes are on the crystal's structure and ground state.", "The magnetic order is undecided, since the lowest states are too close to rank with confidence.", "The gap depends on the order: in r²SCAN+U and on the same k-points, another state, with a net moment of 2.0 μB per formula unit, has a gap that is 0.06 eV narrower."]}, "run_times": {"this_property": ["r²SCAN+U relaxation in a fixed cell, 5 runs (18 atoms, 196 k-points, spin-polarised): from 24 s (1 step) to 84 s (4 steps) on 16 vCPUs, summing to 3.6 min.", "r²SCAN+U single point with band energies, 3 runs (18 atoms, 196 k-points, spin-polarised): from 21 s (bands at 32 k-points) to 29 s (bands at 31 k-points) on 16 vCPUs (AMD EPYC), summing to 77 s.", "Together these used 78 vCPU-minutes."]}}